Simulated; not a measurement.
{"formula": "Sr2InRhO5", "space_group": "Cmc2_1", "property": "elastic stiffness", "method": {"name": "r²SCAN, from the stresses under strains of about 1% with the atoms relaxed, at 0 K", "program": "dft", "known_error": "In our tests of r²SCAN on semiconductors and insulators without moments, the bulk modulus was typically 6% from the measured one (167 crystals), and the shear modulus 4%, mostly too high (57)."}, "notes": ["The constants are the independent ones, in Voigt's notation, with x along a and y in the plane of a and b.", "The first three moduli are a polycrystal's, as Hill's means of Reuss's and Voigt's bounds, and they give the sound speeds and the Debye temperature. The hydrostatic bulk modulus is a single crystal's, in the limit of zero pressure. The minimum conductivity is Cahill's estimate of what vibrations alone would carry in the same solid fully disordered, at high temperature, and isn't the crystal's.", "An elastically stable crystal can still have unstable vibrations.", "The remaining notes are on the crystal's structure and ground state.", "The gap of an oxide of Zn, Cd, In or tetravalent Sn in r²SCAN is often half the real one."], "caution": "Some of these results are doubtful; see the notes after them.", "structure": {"cell": {"a": 3.384, "b": 13.609, "c": 10.876}, "sites": [["Sr", "4a", 0, 0.0995, 0], ["Sr", "4a", 0, 0.1437, 0.3722], ["In", "4a", 0, 0.4598, 0.2123], ["Rh", "4a", 0, 0.2239, 0.6383], ["O", "4a", 0, 0.0739, 0.6096], ["O", "4a", 0, 0.2732, 0.0191], ["O", "4a", 0, 0.2999, 0.253], ["O", "4a", 0, 0.3795, 0.6714], ["O", "4a", 0, 0.5009, 0.3915]], "relaxed_in": "r²SCAN", "starting_structure": "a calculated one from the Alexandria database"}, "values": {"bulk_modulus_GPa": 96.5, "shear_modulus_GPa": 40.3, "young_modulus_GPa": 106, "poisson_ratio": 0.32, "elastically_stable": true, "elastic_constants_GPa": {"C11": 226, "C12": 68.2, "C13": 53.7, "C22": 262, "C23": 86.8, "C33": 88.5, "C44": 49.4, "C55": 17.2, "C66": 47.0}, "density_g_per_cm3": 6.27, "hydrostatic_bulk_modulus_GPa": 82.6, "bulk_modulus_bounds_GPa": [82.6, 110], "shear_modulus_bounds_GPa": [33.4, 47.2], "universal_anisotropy_index": 2.4, "bulk_over_shear_modulus": 2.39, "young_moduli_along_x_y_z_GPa": [192, 176, 55.1], "linear_compressibilities_along_x_y_z_per_TPa": [2.04, -0.07, 10.1], "longitudinal_sound_speed_km_per_s": 4.89, "transverse_sound_speed_km_per_s": 2.54, "mean_sound_speed_km_per_s": 2.84, "debye_temperature_K": 351, "minimum_lattice_thermal_conductivity_W_per_m_K": 0.96}, "ground_state": {"method": "r²SCAN", "program": "dft", "energy_above_hull_meV_per_atom": 114, "magnetic_order": "none"}, "notes_on_the_results": {"notes": ["The crystal is so anisotropic that its polycrystal's shear modulus, and what follows from that, is only a rough guide."]}, "run_times": {"this_property": ["r²SCAN relaxation in a fixed cell for the elastic constants, 7 runs (18 atoms, 96 k-points): from 9 s (1 step) to 35 s (5 steps) on 16 vCPUs (AMD EPYC), summing to 3.1 min."]}}